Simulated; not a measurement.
{"formula": "MnTe2", "space_group": "R-3m", "property": "one free layer's structure and bands, and the energy to peel it off the crystal", "method": {"name": "r²SCAN+rVV10", "program": "dft", "known_error": "Layers with moments or a Hubbard U are all but untested against measurement, and in our tests of r²SCAN+rVV10 on others its exfoliation energies lay within the wide scatter of measurements for three crystals and 35% under the one measurement for a fourth, and of gapless layers only graphene has been compared, whose work function it put 0.3 eV too low."}, "notes": ["Energies are for each Å² that the layer has in the crystal.", "The layer's values leave out spin–orbit coupling.", "The free layer keeps the order of spins that it has within the crystal, though the crystal as a whole is antiferromagnetic, and no other was tried.", "r²SCAN can give a metal moments that the real one lacks, so the layer's may be false, and so may the bands that it has with them.", "The crystal's spins or orbitals distort it. The bulk structure given here averages that out, but the layer keeps it, and its strain and contacts are counted from the distorted crystal.", "The shortest contact between the crystal's layers is Te–Te.", "The layer was relaxed with about 14 Å of vacuum between its images, keeping its symmetry, and wasn't tested for distortions or unstable vibrations. Its cell is converged to about 0.3% by its stress, with any steps made between relaxations in fixed cells.", "The space group and the ground state are the bulk crystal's, as are the sizes of the errors in the later notes, though their warnings about the method hold for the layer too.", "The remaining notes are on the crystal's structure and ground state.", "r²SCAN+rVV10 can give a metal moments that are too large, or that the real one lacks, and can choose the wrong order.", "r²SCAN's large moments on Mn made several metals' volumes over 5% too large in our tests."], "caution": "Some of these results are doubtful; see the notes after them.", "structure": {"free_layer": {"layer_group_in_its_standard_setting": "p-3m1", "cell": {"a": 3.792, "b": 3.792, "gamma": 120.0}, "columns": ["element", "x", "y", "height_Å", "moment_within_its_sphere_μB"], "atoms": [["Mn", 0.0, 0.0, 0.0, 3.54], ["Te", 0.6667, 0.3333, -1.574, -0.18], ["Te", 0.3333, 0.6667, 1.574, -0.18]], "relaxed_in": "r²SCAN+rVV10"}, "bulk_crystal": {"cell": {"a": 3.948, "c": 19.301}, "sites": [["Mn", "3a", 0, 0, 0], ["Te", "6c", 0, 0, 0.4101]], "relaxed_in": "r²SCAN+rVV10", "starting_structure": "a guess, made by putting other elements into another crystal's structure, and relaxing or resizing it with learned potentials"}}, "values": {"exfoliation_energy_meV_per_Å2": 13.7, "exfoliation_energy_meV_per_atom": 61, "exfoliation_energy_without_relaxing_the_layer_meV_per_Å2": 17.8, "exfoliation_energy_from_a_better_stacking_meV_per_Å2": 21.6, "layer_band_gap_eV": 0.0, "layer_states_at_fermi_level_per_eV_per_atom": 0.39, "layer_work_function_eV": 4.86, "layer_magnetic_order": "ferromagnetic", "layer_net_moment_μB_per_formula_unit": 3.08, "layer_thickness_between_outermost_nuclei_Å": 3.15, "layer_strain_when_freed_percent": -4.0, "layer_spacing_in_the_crystal_Å": 6.43, "shortest_contact_between_layers_Å": 3.36}, "ground_state": {"method": "r²SCAN+rVV10", "program": "dft", "energy_above_hull_meV_per_atom": 46, "magnetic_order": "antiferromagnetic", "kind_of_order_is_decided_in_this_method": false}, "notes_on_the_results": {"notes": ["By an estimate from runs of rigid layers, the crystal would gain 7.9 meV/Å² by sliding its layers to another stacking.", "The layer's energy falls unusually far as it relaxes. That may mean that its electrons have settled in another state than the crystal's, and then its values are false.", "The remaining notes are on the crystal's structure and ground state.", "The crystal lies 46 meV per atom above another structure of this formula, one built by analogy with a form of VTe₂, in space group P-3m1.", "Another structure of this formula, a measured one (COD 1011352) in space group Pa-3, lies 41 meV per atom below the crystal.", "The magnetic order is undecided, since the lowest states are too close to rank with confidence.", "In its magnetic order, a distortion shifts atoms by up to 0.05 Å, which is averaged out in the structure that is given."]}, "run_times": {"this_property": ["r²SCAN+rVV10 single point, 33 runs (12 atoms, 588 k-points, spin-polarised): 12 s to 5.1 min each on 16 vCPUs, summing to 56 min.", "r²SCAN+rVV10 single point, 2 runs (3 atoms, spin-polarised, cell with vacuum): 16 s (225 k-points) and 18 s (196 k-points) on 4 vCPUs (Intel Xeon).", "r²SCAN+rVV10 relaxation in a fixed cell, 4 runs (3 atoms, 196 k-points, spin-polarised, cell with vacuum): from 6 s to 12 s (both of those: 3 steps) on 16 vCPUs (Intel Xeon), summing to 36 s.", "r²SCAN+rVV10 single point with band energies (3 atoms, 225 k-points, bands at 115 k-points, spin-polarised, cell with vacuum): 5 s on 16 vCPUs (AMD EPYC).", "Together these used 15 vCPU-hours."]}}